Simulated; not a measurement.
{"step": "Ru(chd)(CO)3* → Ru(chd)(CO)2* + CO*", "covered_by": "Ru*, 36 in the cell, or 22.3 a nm²", "abbreviations": {"chd": "1,3-cyclohexadiene, C6H8"}, "face": "RuAl(100)", "about": "Part of a network of reactions for the thermal atomic layer deposition of RuAl on itself. The slab was cut from the crystal at rev-vdW-DF2's lattice (a = 2.993 Å), and is 8.8 Å thick, with its lowest 57% of atoms held and Al outermost. In rev-vdW-DF2 it had the lowest surface energy of 8 endings of 5 low-index faces that aren't polar, each in its smallest cell, at chemical potentials midway between those of the film's equilibria with its two neighbouring solids. In rev-vdW-DF2's tests of this slab with Cl, CO and an adatom, a finer k-mesh than the energies' moved an energy of adsorption by up to 0.02 eV (0.9%), a wider cell (where the site was the same) by 0.02 eV (0.9%), and more held layers by 0.02 eV (1.2%), where the percentages are of those energies' mean size.", "method": "Plane-wave PAW DFT in our DFT code. rev-vdW-DF2 made the structures and vibrations, from starts that learned potentials proposed, and r²SCAN+rVV10, optB88-vdW and RPBE are single points on those structures. optB88-vdW is close kin to rev-vdW-DF2, so their agreement shows little. RPBE has no dispersion, so it binds large fragments too weakly, to the slab and to each other. A star marks what is adsorbed. Energies are electronic, with no zero-point energy unless they say so. PET-MAD ran with D3 dispersion. The slab is Al72Ru54, with its lowest 72 atoms held, in a cell of 1.61 nm² by 30 Å, with a dipole correction. Its k-mesh is 2×2 shifted for structures and 3×3 for energies, which are extrapolated from a Gaussian smearing of 0.2 eV. Each energy had a search for lower electronic states. rev-vdW-DF2's also tested for a magnet, and the other methods have spin only where it found one. In a bond or a structure the slab's atoms are marked (s) and the layer's (l), and z is from the slab's highest atom under the layer alone. Atoms count as bonded within 1.22 times the sum of their covalent radii plus 0.1 Å, and hollows of different stacking aren't told apart. Wavenumbers are with the slab held still, so by the reduced mass the stretch of a bond to one of its atoms is too low, by up to about half where that atom is much the lighter. The layer is held still too, so the stretch of a heavy atom's bond to one of its light atoms can be several times too low. The layer serves as the surface. Its atoms stay near their places in the lowest arrangement found in which all touch the slab, and none of the slab's moves by over about 1.8 Å. Each energy is taken against that layer alone. Whatever the equation names is added to the whole layer. Whether such a layer would form, or last at a process's temperature, isn't tested here. Each reactant and product is at its lowest found, in a cell of its own with the whole layer.", "the_layer_alone_in_rev-vdW-DF2": {"copies_by_their_bonds": {"Ru to 4 Al and 1 Ru": 18, "Ru to 1 Al": 10, "no bond to the slab": 8}, "contacts_of_bonding_length_between_copies": {"Ru–Ru": 124}}, "search": "The learned potential PET-MAD began 18 scans and 40 guesses with the bonds half made, and refined the lowest. DFT tried 4 of its lowest paths, and a lower one may exist. Moves between sites are taken to be faster than the step.", "known_errors": ["Against 15 barriers of small molecules on Ru, Rh, Ir and NiAl, derived from measurements (three are those of functionals that match molecular beams, one of them RPBE), the mean absolute error was 0.41 eV (46% of the mean size) in rev-vdW-DF2, 0.50 (55%) in r²SCAN+rVV10, 0.35 (39%) in optB88-vdW and 0.16 (18%) in RPBE. On average rev-vdW-DF2 put the 7 from the gas 0.56 eV (77%) too low, the 5 splittings on the surface 0.29 eV (31%) too low and the 3 recombinations 0.28 eV (22%) too high. In rev-vdW-DF2, 29 differences between them of over 0.2 eV (0.87 on average) were 58% off, and 86% had the right sign. So rev-vdW-DF2 missed our pass mark (0.2 eV and 25%, with differences under 50% off and 85% right in sign). RPBE met it. Trends between faces are barely tested. No measured case had a halogen, a precursor or a large ligand, or was on Mo or a silicide.", "In all 26 whole reactions that were checked against tabulated enthalpies (of metal halides, carbonyls and RuO₄), all four methods put the way from the gaseous precursor to the film too far uphill, by a mean 1.6 to 1.9 eV a molecule (47% to 57% of the mean size). Their spread doesn't show this error, and how it's shared among the steps is unknown.", "That check is of clean faces. Among spectators only two values were checked, water's binding among O on Ru and CO's barrier to burning among O on Rh (with 0.44 of a layer, against the measured 0.5), and the mean absolute error was 0.18 eV (20% of the mean size) in rev-vdW-DF2, 0.33 (37%) in r²SCAN+rVV10, 0.18 (21%) in optB88-vdW and 0.27 (30%) in RPBE. These are too few for a pass.", "A lower arrangement may exist. A fragment that is no step's reactant has seldom had such a start.", "Of 161 random states and tops on covered faces, a search twice as long from another seed found one lower by over 0.1 eV for 29 (18%), by 1.12 eV at most, and only a higher one for 25. It found one for 1 of the 2 that had none.", "In 14 random cases with no spin in the narrower cells, VASP's r²SCAN+rVV10 gave the saddles' heights over their two ends within 0.008 eV of this program's on average (1.0% of their mean size), and 0.04 eV at worst."], "outcome": "The top is a saddle that was converged on DFT's forces, with a negative curvature along its mode. DFT relaxations from its two sides gave the structures before and after it. Those could stop at 0.05 eV/Å, so either may be a shelf and no true minimum.", "top_above_the_reactants_eV": {"covered": {"rev-vdW-DF2": 0.5, "r²SCAN+rVV10": 0.43, "optB88-vdW": 0.4, "RPBE": 0.22, "range": "0.28 eV, 72% of their mean size (0.10 eV without RPBE)"}, "clean": {"rev-vdW-DF2": 0.59, "r²SCAN+rVV10": 0.61, "optB88-vdW": 0.63, "RPBE": 0.87}}, "top_above_the_free_molecule_eV": {"covered": {"rev-vdW-DF2": -4.91, "r²SCAN+rVV10": -5.01, "optB88-vdW": -4.72, "RPBE": -2.21, "range": "2.80 eV, 66% of their mean size (0.29 eV without RPBE)", "signs": "agree"}, "clean": {"rev-vdW-DF2": -0.92, "r²SCAN+rVV10": -0.9, "optB88-vdW": -1.06, "RPBE": 0.92}}, "rise_of_the_top_from_the_clean_face_eV": {"rev-vdW-DF2": -3.99, "r²SCAN+rVV10": -4.11, "optB88-vdW": -3.66, "RPBE": -3.13, "range": "0.98 eV, 26% of their mean size (0.45 eV without RPBE)", "signs": "agree"}, "rates": {"about": "By transition-state theory, at kT/h over the highest in free energy of the top and the two sides, with no tunnelling, diffusion or count of equivalent paths. Where two fragments meet, a constant is per site, and is to be multiplied by both coverages. The adsorbate's atoms vibrate harmonically on a rigid slab, with imaginary modes and those under 50 cm⁻¹ raised to that, which understates the entropy of what is loosely bound. They leave out the layer's own vibrations and the entropy of its arrangements. The products apart have no energy here, so no rise to them is counted.", "°C": [200, 300, 400], "forward": {"rev-vdW-DF2_zero_point_change_to_the_top_eV": 0.01, "rev-vdW-DF2_prefactor_over_the_top_at_300_°C_per_s": "1.3e+13", "log10_rate_constant_per_s": {"rev-vdW-DF2": [7.6, 8.6, 9.3], "r²SCAN+rVV10": [8.3, 9.2, 9.8], "optB88-vdW": [8.6, 9.4, 10.0], "RPBE": [10.6, 11.1, 11.4], "range": [3.0, 2.5, 2.1], "range_without_RPBE": [1.0, 0.8, 0.7]}}, "from_the_gas": {"about": "Of an ideal gas that is trapped at every collision, and then either leaves or takes this step, on 15 sites a nm².", "collisions_per_site_and_s_at_10_Pa": [5000.0, 4500.0, 4200.0], "log10_chance_per_collision": {"rev-vdW-DF2": [0.0, 0.0, 0.0], "r²SCAN+rVV10": [0.0, 0.0, 0.0], "optB88-vdW": [0.0, 0.0, 0.0], "RPBE": [0.0, 0.0, 0.0], "range": [0.0, 0.0, 0.0], "range_without_RPBE": [0.0, 0.0, 0.0]}}}, "in_rev-vdW-DF2": {"apart": {"Ru(chd)(CO)3*": "Ru to 5 Ru; C to 1 Ru (×4); H to 1 Ru; C to 3 Ru; O to 1 Ru"}, "along_the_path": {"before": {"eV_against_the_top_on_the_structures_mesh": -0.13, "parting_Ru1–C18_Å": 2.15, "bonded": "Ru to 4 Ru; C to 1 Ru (×4); H to 1 Ru; O to 1 Ru (×2); C to 2 Ru"}, "top": {"eV_against_the_top_on_the_structures_mesh": 0.0, "parting_Ru1–C18_Å": 2.77, "bonded": "Ru to 5 Ru; C to 1 Ru (×4); O to 1 Ru; C to 2 Ru"}, "after": {"eV_against_the_top_on_the_structures_mesh": -0.02, "parting_Ru1–C18_Å": 3.09, "bonded": "Ru to 5 Ru; C to 1 Ru (×4); O to 1 Ru (×2); C to 2 Ru"}}, "at_the_top": {"bonds_to_the_slab_Å": {"Ru1–Ru(l)": [2.74, 2.82, 2.89, 2.98, 2.99], "C2–Ru(l)": [2.12], "C4–Ru(l)": [2.48], "C14–Ru(l)": [2.14], "C16–Ru(l)": [1.98], "O17–Ru(l)": [2.26], "C18–Ru(l)": [1.97, 2.1]}, "own_bonds_Å": {"C2–H3": 1.15, "Ru1–C4": 2.49, "C2–C4": 1.45, "Ru1–C6": 2.23, "C4–C6": 1.43, "C6–C8": 1.52, "C8–C11": 1.54, "C2–C14": 1.49, "C11–C14": 1.53, "Ru1–C16": 1.95, "C16–O17": 1.24, "C18–O19": 1.24, "Ru1–C20": 1.88, "C20–O21": 1.16}, "bader_charge_e": -1.22, "bader_charges_e": {"Ru1": 0.46, "C2": -0.17, "C4": -0.12, "C6": -0.09, "C8": 0.04, "C11": 0.04, "C14": -0.15, "C16": 0.57, "O17": -1.1, "C18": 0.49, "O19": -1.11, "C20": 0.92, "O21": -1.11}, "work_function_eV": {"the_layer_alone": 5.03, "with_it": 4.79}, "moment_of_the_cell_μB": {"the_layer_alone": 4.89, "with_it": 0.97}, "wavenumbers_cm-1": "41i 53 61 76 103 109 117 126 138 146 157 194 224 233 278 289 322 382 389 406 431 437 450 473 480 503 526 547 624 685 791 817 829 866 880 920 938 984 1013 1040 1073 1115 1147 1171 1234 1267 1294 1304 1337 1388 1413 1417 1421 1462 1963 2363 2743 2882 2906 2952 2983 3045 3065", "structure_Å": "Ru1 0.00 0.00 4.59; C2 0.87 3.40 5.00; H3 1.89 3.93 5.05; C4 0.90 2.09 5.61; H5 1.88 1.68 5.88; C6 -0.28 1.52 6.20; H7 -0.11 0.98 7.14; C8 -1.56 2.33 6.14; H9 -2.10 2.15 5.20; H10 -2.24 2.01 6.95; C11 -1.29 3.84 6.23; H12 -2.24 4.40 6.15; H13 -0.86 4.09 7.22; C14 -0.30 4.30 5.16; H15 0.02 5.35 5.33; C16 -1.88 -0.53 4.59; O17 -2.75 -1.26 5.07; C18 2.11 -1.72 4.07; O19 2.68 -2.54 4.80; C20 0.22 -1.26 5.97; O21 0.27 -2.01 6.84; Ru(l) 0.26 0.24 1.63; Ru(l) 0.57 2.37 3.17; Ru(l) -2.07 0.37 2.83; Ru(l) 2.45 -0.18 2.89; Ru(l) 0.57 -2.12 2.71; Ru(l) -1.17 4.42 3.20; Ru(l) -3.95 -1.72 3.20"}}, "notes": ["Ru(chd)(CO)3* is bound differently on the clean face (Ru to 1 Al; C to 1 Al; O to 1 Al (×2)), so the two faces' values are of unlike states.", "The two faces' tops are bound in unlike ways, so their difference includes a change of path."], "doubts": ["Some of these results are doubtful; see the notes after them."], "notes_on_the_results": {"doubts": ["Ru(chd)(CO)3* moves distant atoms of the slab or the layer by up to 0.57 Å, so its energy may include a change of the face itself.", "Ru(chd)(CO)3* has a moment in r²SCAN+rVV10 and RPBE that differs from rev-vdW-DF2's by over 2 μB, so that energy may include the slab's own magnetism.", "Ru(chd)(CO)3* has a ring that lies on the surface, and holds its Ru by only one carbon, so it's well on the way to splitting.", "On PET-MAD 23 of 112 starts of Ru(chd)(CO)3* broke up, so it may split as it lands. Its state is only the lowest that stayed whole.", "The top has a moment in r²SCAN+rVV10 that differs from rev-vdW-DF2's by over 2 μB, so that energy may include the slab's own magnetism.", "The layer alone has a moment in r²SCAN+rVV10 and RPBE that differs from rev-vdW-DF2's by over 2 μB, so that energy may include the slab's own magnetism."]}, "run_times": ["a search for a fragment's layers with the learned potential PET-MAD (164 atoms): 3,886 s on 16 vCPUs (AMD EPYC).", "anneals by molecular dynamics, and relaxations with a learned potential, and not DFT (162 atoms): 92 s on one shared H100.", "relaxations with a learned potential, and not DFT (162 atoms): 1 s on one shared H100.", "rev-vdW-DF2 relaxation of a slab in our DFT code, 3 runs (162 atoms): 983 to 1,100 s each on 16 vCPUs (AMD EPYC, Intel Xeon).", "rev-vdW-DF2 single point on a slab in our DFT code, with a search for lower electronic states, 3 runs (162 to 183 atoms): 1,925 to 6,547 s each on 32 vCPUs (AMD EPYC, Intel Xeon).", "a search for a fragment's poses with the learned potential PET-MAD (183 atoms): 2,666 s on 16 vCPUs (Intel Xeon).", "a search for a step's saddles with the learned potential PET-MAD (183 atoms): 2,741 s on 16 vCPUs (Intel Xeon).", "rev-vdW-DF2 search for a saddle and its ends in our DFT code, with the learned potential PET-MAD choosing the steps (183 atoms): 17,761 s on 16 vCPUs (AMD EPYC).", "r²SCAN+rVV10 single point on a slab in our DFT code, with a search for lower electronic states, 2 runs (162 to 183 atoms): 793 to 4,662 s each on 32 vCPUs (AMD EPYC, Intel Xeon).", "optB88-vdW single point on a slab in our DFT code, with a search for lower electronic states, 2 runs (162 to 183 atoms): 394 to 766 s each on 32 vCPUs (AMD EPYC).", "RPBE single point on a slab in our DFT code, with a search for lower electronic states, 2 runs (162 to 183 atoms): 288 to 2,074 s each on 32 vCPUs (AMD EPYC, Intel Xeon).", "rev-vdW-DF2 single point on a slab in our DFT code, with a search for lower electronic states (162 atoms): 804 s on 16 vCPUs (Intel Xeon).", "rev-vdW-DF2 force constants of an adsorbate by finite differences in our DFT code, 4 runs (183 atoms): 3,030 to 6,079 s each on 16 vCPUs (AMD EPYC, Intel Xeon)."]}